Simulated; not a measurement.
{"formula": "Ni6Zn5Ge", "space_group": "Immm", "property": "electric field gradients and quadrupole couplings", "method": {"name": "r²SCAN", "program": "our DFT code", "known_error": "In our tests on 74 crystals, 83 quadrupole couplings of various elements lay typically 10% from the measured ones, and within 25% four times in five, though small ones can be far off."}, "notes": ["The gradients are for atoms at rest. Vzz is the tensor's principal value of largest size. A coupling is the size of eQVzz/h, for the isotope's tabulated quadrupole moment Q (Stone, IAEA, INDC(NDS)-0833, 2021). A site's number counts its element's sites in the structure's order."], "caution": "Some of these results are doubtful; see the notes after them.", "structure": {"cell": {"a": 3.793, "b": 6.516, "c": 11.326}, "sites": [["Ni", "4g", 0, 0.2673, 0], ["Ni", "8l", 0, 0.2411, 0.3363], ["Zn", "2b", 0, 0.5, 0.5], ["Zn", "4i", 0, 0, 0.1611], ["Zn", "4j", 0.5, 0, 0.3218], ["Ge", "2c", 0.5, 0.5, 0]], "relaxed_in": "r²SCAN", "starting_structure": "a guess, made by putting other elements into another crystal's structure, and relaxing or resizing it with learned potentials"}, "values": {"sites": {"Ni1": {"Vzz_1e21_V_per_m2": -2.2, "asymmetry": 0.48, "isotope": "61Ni", "quadrupole_coupling_size_MHz": 8.62, "highest_NQR_line_MHz": 4.47}, "Ni2": {"Vzz_1e21_V_per_m2": 1.65, "asymmetry": 0.72, "isotope": "61Ni", "quadrupole_coupling_size_MHz": 6.45, "highest_NQR_line_MHz": 3.49}, "Zn1": {"Vzz_1e21_V_per_m2": 0.92, "asymmetry": 0.76, "Vzz_axis": "along a", "isotope": "67Zn", "quadrupole_coupling_size_MHz": 2.71, "highest_NQR_line_MHz": 0.746}, "Zn2": {"Vzz_1e21_V_per_m2": -1.71, "asymmetry": 0.03, "Vzz_axis": "along b", "isotope": "67Zn", "quadrupole_coupling_size_MHz": 5.04, "highest_NQR_line_MHz": 1.51}, "Zn3": {"Vzz_1e21_V_per_m2": -2.37, "asymmetry": 0.48, "Vzz_axis": "along b", "isotope": "67Zn", "quadrupole_coupling_size_MHz": 6.98, "highest_NQR_line_MHz": 2.01}, "Ge": {"Vzz_1e21_V_per_m2": -2.5, "asymmetry": 0.32, "isotope": "73Ge", "quadrupole_coupling_size_MHz": 11.8, "highest_NQR_line_MHz": 1.96}}}, "ground_state": {"method": "r²SCAN", "program": "our DFT code", "energy_above_hull_meV_per_atom": 0, "magnetic_order": "none"}, "notes_on_the_results": {"notes": ["The gradient at Ni1 and Ni2 is less sure than the known error says. In our repeats of gradients over 0.3 × 10²¹ V/m² that passed our other checks, our DFT code's and VASP's sizes differed by over a quarter at 17 of 48 sites of Ni and 12 of 44 of Ir, against 4% of all others.", "At Ni1, Ni2 and Ge, a coarser mesh of k-points may change the gradient by up to a quarter, or by 0.04 × 10²¹ V/m² where it is small."]}, "run_times": {"this_property": ["Our DFT code, r²SCAN single point with electric field gradients (12 atoms, 1,296 k-points): 29 s on 16 vCPUs (AMD EPYC).", "Our DFT code, r²SCAN single point with electric field gradients (12 atoms, 648 k-points): 64 s on 4 vCPUs (Intel Xeon).", "Together these used 12 vCPU-minutes."]}}